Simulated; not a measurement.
{"step": "HfBr3* → HfBr2* + Br*", "face": "HfSi(210)", "about": "Part of a network of reactions for the thermal atomic layer deposition of HfSi on itself. The slab was cut from the crystal at rev-vdW-DF2's lattice (a = 6.878, b = 3.778, c = 5.234 Å), and is 6.0 Å thick, with its lowest 42% of atoms held and Si outermost. In rev-vdW-DF2 it had the lowest surface energy of 39 endings of 9 low-index faces that aren't polar, each in its smallest cell, at chemical potentials midway between those of the film's equilibria with its two neighbouring solids. In rev-vdW-DF2's tests of this slab with Cl, CO and an adatom, a finer k-mesh than the energies' moved an energy of adsorption by up to 0.004 eV (0.2%), a wider cell (where the site was the same) by 0.009 eV (0.5%), and more held layers by 0.07 eV (4.1%), where the percentages are of those energies' mean size.", "method": "Plane-wave PAW DFT in our DFT code. rev-vdW-DF2 made the structures and vibrations, from starts that learned potentials proposed, and r²SCAN+rVV10, optB88-vdW and RPBE are single points on those structures. optB88-vdW is close kin to rev-vdW-DF2, so their agreement shows little, and RPBE has no dispersion, so it binds large fragments too weakly. A star marks what is adsorbed. Each fragment is alone in its cell on a clean face, where a film that grows is crowded and rough. Energies are electronic, with no zero-point energy unless they say so. The slab is Hf24Si24, with its lowest 20 atoms held, in a cell of 1.07 nm² by 22.5 Å, with a dipole correction. Its k-mesh is 2×2 shifted for structures and 3×3 for energies, which are extrapolated from a Gaussian smearing of 0.2 eV. Each energy had a search for lower electronic states. rev-vdW-DF2's also tested for a magnet, and the other methods have spin only where it found one. Wavenumbers are with the slab held still, so by the reduced mass the stretch of a bond to one of its atoms is too low, by up to about half where that atom is much the lighter. Reactants and products are each at their lowest found, and apart, from runs that aren't among those timed here. Atoms count as bonded within 1.22 times the sum of their covalent radii plus 0.1 Å, and hollows of different stacking aren't told apart.", "search": "The learned potential PET-MAD began 18 scans and 40 guesses with the bonds half made, and refined the lowest, which it also tried at 24 other places. Another learned potential climbed from 32 copies of the lowest tops. DFT tried 3 of the lowest paths, and a lower one may exist. Moves between sites and conformers are taken to be faster than the step. One calculator jumped between all these structures, which is the likely cause of any warning on its trajectory's energy.", "known_errors": ["Against 15 barriers of small molecules on Ru, Rh, Ir and NiAl, derived from measurements (three are those of functionals that match molecular beams, one of them RPBE), the mean absolute error was 0.41 eV (46% of the mean size) in rev-vdW-DF2, 0.50 (55%) in r²SCAN+rVV10, 0.35 (39%) in optB88-vdW and 0.16 (18%) in RPBE. On average rev-vdW-DF2 put the 7 from the gas 0.56 eV (77%) too low, the 5 splittings on the surface 0.29 eV (31%) too low and the 3 recombinations 0.28 eV (22%) too high. In rev-vdW-DF2, 29 differences between them of over 0.2 eV (0.87 on average) were 58% off, and 86% had the right sign. So rev-vdW-DF2 missed our pass mark (0.2 eV and 25%, with differences under 50% off and 85% right in sign). RPBE met it. Trends between faces are barely tested. No measured case had a halogen, a precursor or a large ligand, or was on Mo or a silicide.", "In all 26 whole reactions that were checked against tabulated enthalpies (of metal halides, carbonyls and RuO₄), all four methods put the way from the gaseous precursor to the film too far uphill, by a mean 1.6 to 1.9 eV a molecule (47% to 57% of the mean size). Their spread doesn't show this error, and how it's shared among the steps is unknown.", "A random 162 steps were searched again on PET-MAD alone, about three times as hard and from another seed. In rev-vdW-DF2 its top was over 0.1 eV lower (about 14% of a typical barrier) in 24, and that much higher in 11. Only 10 of the lower ones were converged saddles that lead to the products, and those were at most 0.5 eV lower.", "As a test of the program alone, VASP made r²SCAN+rVV10 single points on the same structures for 1099 steps of smaller fragments without spin. Its barriers differed from our DFT code's by a mean 0.004 eV (0.6% of their mean size), and by at most 0.03."], "outcome": "The top is a saddle that was converged on DFT's forces, with a negative curvature along its mode. DFT relaxations from its two sides gave the structures before and after it. Those could stop at 0.05 eV/Å, so either may be a shelf and no true minimum.", "top_above_the_reactants_eV": {"rev-vdW-DF2": 0.6, "r²SCAN+rVV10": 0.71, "optB88-vdW": 0.62, "RPBE": 0.65, "range": "0.11 eV, 17% of their mean size (0.11 eV without RPBE)"}, "reaction_energy_eV": {"rev-vdW-DF2": 0.52, "r²SCAN+rVV10": 0.62, "optB88-vdW": 0.5, "RPBE": 0.38, "range": "0.24 eV, 48% of their mean size (0.12 eV without RPBE)", "signs": "agree"}, "rates": {"about": "By transition-state theory, at kT/h over the highest in free energy of the top and the two sides, with no tunnelling, diffusion or count of equivalent paths. Where two fragments meet, a constant is per site, and is to be multiplied by both coverages. The adsorbate's atoms vibrate harmonically on a rigid slab, with imaginary modes and those under 50 cm⁻¹ raised to that, which understates the entropy of what is loosely bound.", "°C": [200, 300, 400], "forward": {"rev-vdW-DF2_zero_point_change_to_the_top_eV": -0.01, "rev-vdW-DF2_prefactor_over_the_top_at_300_°C_per_s": "2.3e+12", "log10_rate_constant_per_s": {"rev-vdW-DF2": [6.0, 7.1, 7.9], "r²SCAN+rVV10": [4.9, 6.2, 7.1], "optB88-vdW": [5.8, 6.9, 7.8], "RPBE": [5.5, 6.7, 7.6], "range": [1.1, 0.9, 0.8], "range_without_RPBE": [1.1, 0.9, 0.8]}}, "backward": {"rev-vdW-DF2_zero_point_change_to_the_top_eV": -0.01, "rev-vdW-DF2_prefactor_over_the_top_at_300_°C_per_s": "1.5e+12", "log10_rate_constant_per_s": {"rev-vdW-DF2": [11.4, 11.5, 11.6], "r²SCAN+rVV10": [11.3, 11.4, 11.6], "optB88-vdW": [11.0, 11.2, 11.3], "RPBE": [9.4, 9.9, 10.3], "range": [2.0, 1.6, 1.3], "range_without_RPBE": [0.4, 0.3, 0.3]}}}, "in_rev-vdW-DF2": {"apart": {"HfBr3*": "Hf to 3 Hf and 2 Si; Br to 1 Hf (×3)", "HfBr2*": "Hf to 3 Hf and 2 Si; Br to 1 Hf (×2)", "Br*": "Br to 1 Hf"}, "along_the_path": {"before": {"eV_against_the_top_on_the_structures_mesh": -0.6, "parting_Hf1–Br4_Å": 2.58, "bonded": "Hf to 3 Hf and 2 Si; Br to 1 Hf (×3)"}, "top": {"eV_against_the_top_on_the_structures_mesh": 0.0, "parting_Hf1–Br4_Å": 3.74, "bonded": "Hf to 4 Hf and 2 Si; Br to 1 Hf (×2); Br to 2 Hf"}, "after": {"eV_against_the_top_on_the_structures_mesh": 0.0, "parting_Hf1–Br4_Å": 3.94, "bonded": "Hf to 4 Hf and 2 Si; Br to 1 Hf (×2); Br to 2 Hf"}}, "at_the_top": {"bonds_to_the_slab_Å": {"Hf1–Si(s)": [2.55, 2.72], "Hf1–Hf(s)": [3.1, 3.33, 3.44, 3.71], "Br2–Hf(s)": [2.83], "Br3–Hf(s)": [2.89], "Br4–Hf(s)": [2.83, 2.95]}, "own_bonds_Å": {"Hf1–Br2": 2.6, "Hf1–Br3": 2.57}, "bader_charge_e": -0.52, "bader_charges_e": {"Hf1": 1.37, "Br2": -0.63, "Br3": -0.61, "Br4": -0.64}, "work_function_eV": {"clean": 4.4, "with_it": 4.48}, "d_band_centre_of_the_bonded_atoms_when_clean_eV": 1.41, "largest_move_of_a_slab_atom_Å": 0.34, "wavenumbers_cm-1": "10 48 51 56 65 70 84 96 126 130 192 213", "structure_Å": "Hf1 0.00 0.00 1.48; Br2 -0.93 2.22 2.47; Br3 1.56 -1.78 2.50; Br4 -3.56 -1.11 1.80; Si(s) -0.24 0.17 -1.05; Hf(s) -2.93 0.16 -0.79; Hf(s) 2.16 1.37 -0.82; Hf(s) 1.62 -1.88 -0.38; Hf(s) -0.79 2.69 -0.31; Si(s) -1.07 -1.97 -0.05; Hf(s) -3.60 -3.01 -0.30"}}, "doubts": ["Some of these results are doubtful; see the notes after them."], "notes_on_the_results": {"doubts": ["On a rigid slab the saddle has no imaginary mode, so its lowest one is left out of the rates."]}, "run_times": ["a search for a fragment's poses with the learned potential PET-MAD (52 atoms): 238 s on 16 vCPUs (Intel Xeon).", "a search for a step's saddles with the learned potential PET-MAD (52 atoms): 461 s on 16 vCPUs (AMD EPYC).", "rev-vdW-DF2 search for a saddle and its ends in our DFT code, with the learned potential PET-MAD choosing the steps (52 atoms): 421 s on 16 vCPUs (AMD EPYC).", "rev-vdW-DF2 relaxation of a slab in our DFT code (48 atoms): 69 s on 16 vCPUs (Intel Xeon).", "rev-vdW-DF2 single point on a slab in our DFT code, with a search for lower electronic states, 3 runs (48 to 52 atoms): 25 to 248 s each on 16 vCPUs (AMD EPYC, Intel Xeon).", "r²SCAN+rVV10 single point on a slab in our DFT code, with a search for lower electronic states, 2 runs (48 to 52 atoms): 90 to 286 s each on 16 vCPUs (AMD EPYC, Intel Xeon).", "optB88-vdW single point on a slab in our DFT code, with a search for lower electronic states, 2 runs (48 to 52 atoms): 38 to 50 s each on 16 vCPUs (AMD EPYC).", "RPBE single point on a slab in our DFT code, with a search for lower electronic states, 2 runs (48 to 52 atoms): 24 to 28 s each on 16 vCPUs (AMD EPYC).", "searches for saddles and their ends with a learned potential, and not DFT (52 atoms): 23 s on one shared H100.", "rev-vdW-DF2 force constants of an adsorbate by finite differences in our DFT code (52 atoms): 296 s on 16 vCPUs (AMD EPYC)."]}